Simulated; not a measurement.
{"material": "amorphous Sc₀.₆La₀.₄O₁.₅ on monolayer MoS₂", "family": "amorphous insulators on monolayer channels", "design": {"channel": "MoS2", "host": "Sc", "guest": "La", "share": 0.4, "nitrogen": 0}, "what": "one periodic stack of amorphous Sc₀.₆La₀.₄O₁.₅ and monolayer MoS₂, with two interfaces", "formula": "La18Mo12Sc26H8O70S24", "method": "A stack is periodic, with one perfect trigonal prismatic sheet of 12 formula units between the two faces of a film of the insulator. The film was melted and quenched alone by the learned potential PET-MAD, with every mass set to 25 u, and four hydrogens on each face, which extra anions balance (two H₂O in an oxide). Restraints kept it within 21 Å, the anions apart, and each hydrogen on an anion near its face. That potential, with D3's dispersion, laid the sheet on the film and set the stack's height. Then r²SCAN+rVV10 relaxed its atoms for up to about eight steps at Γ, and r²SCAN at one other k-point lined up the sheet and the film's middle by the potentials at their atoms. The insulator's edges are medians over 6 cells of the glass alone, which PET-MAD quenched and r²SCAN relaxed. They are from PBE0 with 1/ε∞ of exact exchange, in one snapshot of PET-MAD's zero-point and 300 K vibrations. The sheet is cut from the 2H crystal, as r²SCAN+rVV10 relaxes that. Its edges are the free sheet's in HSE06, each moved as spin–orbit coupling moves r²SCAN's. The code is our DFT code, but for the crystal, the spin–orbit shifts and the glass's ε∞, which are VASP's.", "check_against_measurements": {"summary": "This method failed its check, against 20 barriers for holes by photoemission on MoS₂ and WS₂ of one or more layers. A change of insulator was 1.31 eV off (root mean square), where 0.5 was allowed and predicting no change gives 1.28. The values were 1.0 eV off, and the worst, one each of TiO₂ and ZnO, 2.5 eV. Three changes of channel on silica were 0.95 eV off, against 0.57. Six conduction edges by internal photoemission were from 0.4 eV too low to 1.4 eV too high. These figures are from before hydrogen was tethered to the anions in the melt. The channel's gap, which the barrier for electrons subtracts, is unchecked, as are the density, the permittivity and the bonds.", "properties": {}}, "caveats": ["The barriers rest on the dipoles of the film's faces, which the potential and the assumed amount of hydrogen set, and the standard errors leave that out. The potential feels no long-range field, and nothing keeps a film unpolarised. So a stack's barriers are for the film's middle, between faces whose own can differ by 2 eV. An insulator that is grown on a sheet may meet it quite differently, and its screening of the sheet's gap isn't included.", "A stack has a gap if r²SCAN gives it over 0.3 eV at its one k-point. The others are averaged in, and the mean is unsound if they are the majority.", "By our own rule, a cell is partly crystallised if its cations' strongest Bragg peak is over half a perfect crystal's. Glassy ones have 0.15 to 0.4 of it, and some lie between.", "The hybrid's gaps of these glasses can miss those of real films by about 2 eV either way. Silica's is 9.9 eV against a measured 8.9 (Afanas'ev and Stesmans, 2000).", "The quick quench leaves defects in some films, such as molecules of water, or silicon with under four anions."], "this_stack": {"electron_barrier_ev": 3.756, "hole_barrier_ev": -0.223, "r2scan_gap_at_one_k_point_ev": 0.978}, "mean_of_all_stacks": {"electron_barrier_ev": 3.569, "hole_barrier_ev": -0.037, "percent_with_a_gap": 100.0}, "partly_crystallised": false, "strongest_bragg_peak_of_the_cations": 0.319, "closest_pair_across_without_hydrogen": {"atoms": "S–O", "angstrom": 2.78}, "hydrogens_on_no_anion": 0, "oxygens_with_two_or_more_hydrogens": 0, "quench_ps": 14.7, "structure_from_learned_potential": {"lattice_angstrom": [[11.0, 0.0, 0.0], [-5.5, 9.526, 0.0], [0.0, 0.0, 23.351]], "sites_fractional": [["Mo", 0.1736, 0.6726, 0.0644], ["S", 0.8417, 0.3425, 0.9974], ["S", 0.8421, 0.3415, 0.1302], ["Mo", 0.3411, 0.0061, 0.0653], ["S", 0.0083, 0.6739, 0.9975], ["S", 0.0075, 0.6725, 0.131], ["Mo", 0.1755, 0.1721, 0.0648], ["S", 0.8428, 0.8396, 0.9974], ["S", 0.8418, 0.8387, 0.1306], ["Mo", 0.3408, 0.5058, 0.0637], ["S", 0.0093, 0.1703, 0.9985], ["S", 0.0074, 0.1735, 0.1312], ["Mo", 0.5085, 0.8398, 0.0642], ["S", 0.1744, 0.5065, 0.9971], ["S", 0.1731, 0.5046, 0.13], ["Mo", 0.5083, 0.3408, 0.0646], ["S", 0.1751, 0.0051, 0.998], ["S", 0.1738, 0.0044, 0.131], ["Mo", 0.6758, 0.6725, 0.0636], ["S", 0.3411, 0.3389, 0.9975], ["S", 0.3417, 0.3415, 0.1308], ["Mo", 0.8417, 0.0055, 0.0643], ["S", 0.5081, 0.6731, 0.9971], ["S", 0.5083, 0.6723, 0.1303], ["Mo", 0.6751, 0.1767, 0.0634], ["S", 0.3432, 0.8412, 0.9992], ["S", 0.3415, 0.8381, 0.131], ["Mo", 0.8414, 0.5072, 0.0639], ["S", 0.5045, 0.1725, 0.9988], ["S", 0.5093, 0.1752, 0.1313], ["Mo", 0.008, 0.8386, 0.0642], ["S", 0.6742, 0.5054, 0.997], ["S", 0.6753, 0.5071, 0.1306], ["Mo", 0.0069, 0.339, 0.0635], ["S", 0.6755, 0.0081, 0.9972], ["S", 0.6743, 0.011, 0.1287], ["O", 0.4323, 0.894, 0.7968], ["O", 0.9669, 0.3622, 0.77], ["O", 0.5506, 0.8051, 0.6342], ["Sc", 0.9373, 0.6994, 0.3533], ["Sc", 0.7235, 0.8102, 0.6659], ["O", 0.9077, 0.5401, 0.6973], ["O", 0.8984, 0.8061, 0.717], ["La", 0.9216, 0.3896, 0.35], ["O", 0.9816, 0.2089, 0.3196], ["Sc", 0.8369, 0.0551, 0.8611], ["O", 0.3059, 0.3522, 0.6111], ["Sc", 0.121, 0.9817, 0.4125], ["O", 0.8877, 0.0125, 0.6469], ["O", 0.7179, 0.9421, 0.343], ["O", 0.6452, 0.352, 0.6378], ["O", 0.6946, 0.8491, 0.8671], ["La", 0.6924, 0.7024, 0.4321], ["La", 0.003, 0.6209, 0.4898], ["Sc", 0.3102, 0.1067, 0.3191], ["Sc", 0.7659, 0.7923, 0.7968], ["O", 0.0761, 0.9055, 0.3292], ["O", 0.4096, 0.4475, 0.2976], ["Sc", 0.3106, 0.5672, 0.4408], ["O", 0.7862, 0.2129, 0.6117], ["La", 0.8268, 0.1622, 0.7121], ["O", 0.9423, 0.2625, 0.8889], ["O", 0.4156, 0.0116, 0.6133], ["O", 0.5757, 0.8604, 0.441], ["O", 0.4796, 0.3813, 0.7367], ["O", 0.0601, 0.2127, 0.5481], ["Sc", 0.0552, 0.9896, 0.7498], ["O", 0.8655, 0.5923, 0.5794], ["La", 0.529, 0.6919, 0.2982], ["La", 0.3583, 0.176, 0.6768], ["O", 0.3046, 0.6242, 0.2534], ["Sc", 0.4004, 0.8861, 0.4189], ["O", 0.6717, 0.1466, 0.3826], ["O", 0.3963, 0.6208, 0.5218], ["O", 0.5729, 0.464, 0.4547], ["O", 0.7838, 0.04, 0.5112], ["Sc", 0.27, 0.2609, 0.5306], ["O", 0.6324, 0.597, 0.6638], ["O", 0.1724, 0.4464, 0.3698], ["La", 0.9511, 0.9664, 0.531], ["O", 0.7714, 0.7172, 0.3328], ["O", 0.6459, 0.272, 0.8803], ["O", 0.3132, 0.9987, 0.3906], ["La", 0.1953, 0.3765, 0.2702], ["O", 0.1457, 0.6971, 0.7668], ["La", 0.584, 0.2559, 0.4434], ["O", 0.1885, 0.146, 0.2529], ["O", 0.472, 0.6004, 0.3912], ["La", 0.5166, 0.3724, 0.8335], ["Sc", 0.2465, 0.7483, 0.2863], ["Sc", 0.8427, 0.343, 0.8347], ["O", 0.5834, 0.0836, 0.7122], ["Sc", 0.4751, 0.565, 0.732], ["O", 0.7258, 0.7534, 0.5353], ["O", 0.9655, 0.7884, 0.4363], ["O", 0.2418, 0.7728, 0.8792], ["Sc", 0.7626, 0.0432, 0.4199], ["La", 0.4066, 0.8484, 0.6935], ["O", 0.462, 0.0109, 0.4951], ["Sc", 0.951, 0.6651, 0.781], ["Sc", 0.6921, 0.4656, 0.7123], ["O", 0.2165, 0.9503, 0.7189], ["O", 0.1812, 0.6767, 0.6461], ["La", 0.6218, 0.51, 0.5671], ["O", 0.8539, 0.5163, 0.4035], ["O", 0.9405, 0.5535, 0.8552], ["O", 0.7328, 0.5944, 0.7905], ["Sc", 0.103, 0.5213, 0.7213], ["La", 0.246, 0.5292, 0.5991], ["O", 0.3133, 0.579, 0.7092], ["Sc", 0.599, 0.1887, 0.5857], ["O", 0.0411, 0.3588, 0.6592], ["O", 0.3793, 0.1196, 0.8122], ["La", 0.0539, 0.7838, 0.6405], ["Sc", 0.8824, 0.4321, 0.6164], ["O", 0.9041, 0.0128, 0.7907], ["O", 0.2389, 0.7049, 0.445], ["O", 0.2678, 0.3631, 0.458], ["Sc", 0.8947, 0.2507, 0.527], ["O", 0.4513, 0.5546, 0.8198], ["O", 0.0481, 0.6249, 0.3095], ["Sc", 0.0875, 0.249, 0.4064], ["La", 0.5575, 0.8637, 0.539], ["O", 0.1617, 0.1771, 0.7133], ["O", 0.4181, 0.8324, 0.3347], ["La", 0.6158, 0.0522, 0.2927], ["O", 0.6234, 0.7841, 0.7431], ["O", 0.6964, 0.8992, 0.2394], ["O", 0.189, 0.0734, 0.4894], ["O", 0.9512, 0.0277, 0.4195], ["O", 0.4869, 0.2666, 0.3511], ["O", 0.9257, 0.2688, 0.4403], ["O", 0.768, 0.2895, 0.2664], ["O", 0.7373, 0.1217, 0.8165], ["O", 0.3545, 0.9773, 0.259], ["O", 0.685, 0.3315, 0.7768], ["O", 0.127, 0.821, 0.5455], ["La", 0.4509, 0.7425, 0.8571], ["O", 0.0242, 0.4603, 0.5519], ["Sc", 0.5566, 0.1131, 0.7938], ["O", 0.0399, 0.8575, 0.8169], ["Sc", 0.2997, 0.0071, 0.5426], ["O", 0.4484, 0.2411, 0.5448], ["Sc", 0.4109, 0.3875, 0.3809], ["La", 0.9193, 0.9778, 0.2988], ["O", 0.7354, 0.3148, 0.5223], ["O", 0.1662, 0.0587, 0.6045], ["O", 0.2182, 0.1917, 0.3671], ["Sc", 0.2436, 0.8955, 0.8083], ["Sc", 0.0892, 0.194, 0.6372], ["H", 0.3415, 0.996, 0.2198], ["H", 0.7388, 0.347, 0.2463], ["H", 0.1967, 0.1211, 0.2141], ["H", 0.6951, 0.8892, 0.1986], ["H", 0.198, 0.7729, 0.9148], ["H", 0.0243, 0.32, 0.9113], ["H", 0.6305, 0.2339, 0.9183], ["H", 0.0387, 0.6025, 0.8666]]}, "structure_after_r2scan": {"lattice_angstrom": [[11.0, 0.0, 0.0], [-5.5, 9.526, 0.0], [0.0, 0.0, 23.351]], "sites_fractional": [["Mo", 0.2059, 0.6914, 0.063], ["S", 0.8718, 0.3611, 0.9953], ["S", 0.8729, 0.3596, 0.1295], ["Mo", 0.3723, 0.0236, 0.0643], ["S", 0.0388, 0.6921, 0.9963], ["S", 0.0392, 0.6917, 0.13], ["Mo", 0.2063, 0.1915, 0.0633], ["S", 0.8726, 0.8579, 0.9954], ["S", 0.8721, 0.8591, 0.1294], ["Mo", 0.3708, 0.5243, 0.0623], ["S", 0.0417, 0.1915, 0.996], ["S", 0.0381, 0.1925, 0.1293], ["Mo", 0.5398, 0.8591, 0.0628], ["S", 0.2049, 0.5255, 0.9948], ["S", 0.2033, 0.5226, 0.129], ["Mo", 0.5387, 0.3596, 0.0635], ["S", 0.2067, 0.0243, 0.9963], ["S", 0.2046, 0.0232, 0.1296], ["Mo", 0.7054, 0.6918, 0.0625], ["S", 0.3723, 0.3578, 0.9958], ["S", 0.3715, 0.3594, 0.1302], ["Mo", 0.8729, 0.0257, 0.062], ["S", 0.5378, 0.6913, 0.9955], ["S", 0.5373, 0.6901, 0.1292], ["Mo", 0.7064, 0.195, 0.062], ["S", 0.3742, 0.8598, 0.997], ["S", 0.3733, 0.8558, 0.1305], ["Mo", 0.8717, 0.5255, 0.0629], ["S", 0.5344, 0.19, 0.9981], ["S", 0.5404, 0.1931, 0.1307], ["Mo", 0.0385, 0.8581, 0.0629], ["S", 0.7046, 0.5249, 0.9957], ["S", 0.7059, 0.5263, 0.1301], ["Mo", 0.0375, 0.3583, 0.0616], ["S", 0.7064, 0.0274, 0.995], ["S", 0.7073, 0.0305, 0.1276], ["O", 0.4163, 0.8883, 0.7918], ["O", 0.9584, 0.3529, 0.7753], ["O", 0.5374, 0.7894, 0.6347], ["Sc", 0.9394, 0.7054, 0.3524], ["Sc", 0.709, 0.8005, 0.6702], ["O", 0.8983, 0.5317, 0.7017], ["O", 0.8843, 0.7966, 0.7198], ["La", 0.9029, 0.3863, 0.3525], ["O", 0.9709, 0.2137, 0.3181], ["Sc", 0.8202, 0.0467, 0.862], ["O", 0.2923, 0.342, 0.6126], ["Sc", 0.1221, 0.9871, 0.4114], ["O", 0.8738, 0.0027, 0.6515], ["O", 0.7087, 0.9436, 0.3412], ["O", 0.6415, 0.3429, 0.6407], ["O", 0.6885, 0.8399, 0.8705], ["La", 0.6907, 0.6723, 0.4329], ["La", 0.998, 0.6175, 0.4909], ["Sc", 0.3002, 0.1019, 0.316], ["Sc", 0.7597, 0.7829, 0.7996], ["O", 0.0815, 0.9088, 0.328], ["O", 0.4027, 0.4496, 0.2958], ["Sc", 0.3079, 0.5631, 0.4405], ["O", 0.7819, 0.2052, 0.611], ["La", 0.824, 0.1588, 0.7123], ["O", 0.9403, 0.2536, 0.8913], ["O", 0.3983, 0.0004, 0.6164], ["O", 0.5615, 0.8527, 0.4393], ["O", 0.4706, 0.3696, 0.7381], ["O", 0.0534, 0.2064, 0.5471], ["Sc", 0.0403, 0.987, 0.749], ["O", 0.8568, 0.5804, 0.5815], ["La", 0.527, 0.6974, 0.3017], ["La", 0.3435, 0.1749, 0.6725], ["O", 0.3003, 0.6314, 0.249], ["Sc", 0.3888, 0.8777, 0.4205], ["O", 0.6642, 0.1443, 0.3841], ["O", 0.387, 0.6056, 0.5225], ["O", 0.5506, 0.4397, 0.4577], ["O", 0.7787, 0.0299, 0.5093], ["Sc", 0.2639, 0.2634, 0.5282], ["O", 0.6237, 0.5872, 0.6668], ["O", 0.1684, 0.4492, 0.3676], ["La", 0.9482, 0.9546, 0.5269], ["O", 0.772, 0.7227, 0.3323], ["O", 0.6713, 0.3277, 0.8979], ["O", 0.3158, 0.0046, 0.3912], ["La", 0.1878, 0.3831, 0.271], ["O", 0.1363, 0.6941, 0.7684], ["La", 0.5511, 0.2284, 0.4455], ["O", 0.1792, 0.1473, 0.2503], ["O", 0.4715, 0.5927, 0.392], ["La", 0.51, 0.3676, 0.8359], ["Sc", 0.2392, 0.7476, 0.2869], ["Sc", 0.8317, 0.3393, 0.8387], ["O", 0.5838, 0.0744, 0.7086], ["Sc", 0.4608, 0.5507, 0.7325], ["O", 0.7204, 0.741, 0.5332], ["O", 0.9675, 0.7968, 0.4372], ["O", 0.2463, 0.7756, 0.8812], ["Sc", 0.7527, 0.0351, 0.4197], ["La", 0.3911, 0.8385, 0.6912], ["O", 0.4456, 0.9955, 0.4983], ["Sc", 0.9429, 0.6614, 0.782], ["Sc", 0.6833, 0.4559, 0.7146], ["O", 0.2068, 0.9535, 0.7232], ["O", 0.1619, 0.6642, 0.6472], ["La", 0.6143, 0.4975, 0.5703], ["O", 0.8444, 0.5292, 0.4048], ["O", 0.9424, 0.5515, 0.8567], ["O", 0.7247, 0.5845, 0.7937], ["Sc", 0.0918, 0.5142, 0.7244], ["La", 0.2353, 0.5215, 0.6004], ["O", 0.3006, 0.5709, 0.7115], ["Sc", 0.5907, 0.1757, 0.5892], ["O", 0.0271, 0.3555, 0.661], ["O", 0.3813, 0.1145, 0.8227], ["La", 0.0394, 0.777, 0.6418], ["Sc", 0.8796, 0.4246, 0.6193], ["O", 0.8836, 0.0088, 0.7901], ["O", 0.2278, 0.6956, 0.4459], ["O", 0.2552, 0.3576, 0.4549], ["Sc", 0.8828, 0.2419, 0.5261], ["O", 0.4357, 0.5393, 0.821], ["O", 0.0397, 0.6206, 0.3091], ["Sc", 0.078, 0.2498, 0.4038], ["La", 0.5559, 0.849, 0.5375], ["O", 0.1438, 0.1734, 0.713], ["O", 0.4085, 0.828, 0.3357], ["La", 0.6062, 0.0535, 0.2947], ["O", 0.6074, 0.7679, 0.7482], ["O", 0.6938, 0.8987, 0.2371], ["O", 0.1927, 0.0772, 0.4887], ["O", 0.9476, 0.029, 0.4147], ["O", 0.4794, 0.2619, 0.3463], ["O", 0.9175, 0.2664, 0.4393], ["O", 0.7529, 0.2921, 0.266], ["O", 0.702, 0.1137, 0.8332], ["O", 0.3457, 0.9718, 0.2567], ["O", 0.6755, 0.3194, 0.7805], ["O", 0.1065, 0.8188, 0.5456], ["La", 0.4455, 0.7394, 0.8489], ["O", 0.0136, 0.4508, 0.5518], ["Sc", 0.544, 0.1029, 0.7879], ["O", 0.0265, 0.8556, 0.8182], ["Sc", 0.2884, 0.9997, 0.545], ["O", 0.433, 0.2289, 0.5529], ["Sc", 0.4018, 0.3799, 0.3774], ["La", 0.9159, 0.9821, 0.301], ["O", 0.7135, 0.2912, 0.5215], ["O", 0.1439, 0.0435, 0.6067], ["O", 0.2102, 0.1903, 0.364], ["Sc", 0.2336, 0.896, 0.8098], ["Sc", 0.0719, 0.1816, 0.6352], ["H", 0.3296, 0.9885, 0.2177], ["H", 0.7058, 0.3452, 0.2593], ["H", 0.1855, 0.1193, 0.2118], ["H", 0.6886, 0.8754, 0.1973], ["H", 0.1811, 0.7526, 0.9123], ["H", 0.0409, 0.3096, 0.8873], ["H", 0.6154, 0.2275, 0.9038], ["H", 0.0434, 0.5952, 0.8607]]}, "definitions": "The barrier for holes is the channel's valence edge less the insulator's, and that for electrons is the insulator's conduction edge less the channel's. By our own rule, the glass's valence edge passes over one filled level for every 20 anions, which in oxides usually puts it 0.2 to 0.7 eV under the highest, and with nitrogen can put it further. Its conduction edge passes over up to as many empty levels that are spread over fewer than ten atoms.", "run_times": ["r²SCAN and HSE06 on the channel in our DFT code, 2 runs (3 to 12 atoms): 8 to 30 s each on 16 vCPUs (AMD EPYC, Intel Xeon).", "melt, quench and vibrations of the glass with PET-MAD, 6 runs (100 atoms): 1,692 to 2,012 s each on 4 vCPUs (AMD EPYC).", "r²SCAN relaxation of the glass in our DFT code, 6 runs (100 atoms): 200 to 399 s each on 16 vCPUs (AMD EPYC, Intel Xeon).", "levels of the glass in our DFT code, once with HSE06 and twice with dielectric-dependent PBE0, 6 runs (100 atoms): 235 to 506 s each on 16 vCPUs (AMD EPYC, Intel Xeon).", "melt and quench of the film with PET-MAD, 16 runs (122 atoms): 839 to 2,504 s each on 4 vCPUs (AMD EPYC, Intel Xeon).", "relaxation of the sheet on the film with PET-MAD and D3, 16 runs (158 atoms): 248 to 758 s each on 4 vCPUs (AMD EPYC, Intel Xeon).", "r²SCAN+rVV10 relaxation of the stack in our DFT code, 15 runs (158 atoms): 78 to 184 s each on 16 vCPUs (AMD EPYC, Intel Xeon).", "r²SCAN+rVV10 relaxation of the stack in our DFT code, with no result as it stopped with an error, 2 runs: 358 to 585 s each on 16 vCPUs (AMD EPYC)."]}